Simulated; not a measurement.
{"formula": "Cr2CoIr5", "space_group": "Amm2", "property": "plasma frequency and Fermi velocity", "method": {"name": "r²SCAN", "program": "The DFT code and BoltzTraP2 26.3.1", "known_error": "In our tests on 28 metals, its plasma frequencies missed the measured ones by 13% in the median and were mostly too high, most of all in the magnets Fe and FeSn, at 1.7 and 2.6 times the measured."}, "notes": ["BoltzTraP2 interpolated the bands from 812 irreducible k-points. The sums over the Fermi surface are at 300 K, without spin–orbit coupling. The plasma frequency is Drude's, unscreened. All electrons are taken to have one mean free path λ, which isn't calculated. Correlations that make electrons heavier are left out.", "These are the figures of the magnetic order that is given, and can change much with that order.", "The remaining notes are on the crystal's structure and ground state.", "r²SCAN puts the magnetic metals Cr, Fe and Co too low in energy beside many of their compounds, so one that has been made can seem unstable, most of all where that element is among its competing phases.", "r²SCAN can give a metal moments that are too large, or that the real one lacks, and can choose the wrong order."], "structure": {"cell": {"a": 4.281, "b": 5.412, "c": 9.265}, "sites": [["Cr", "2a", 0, 0, 0], ["Cr", "2b", 0.5, 0, 0.3311], ["Co", "2a", 0, 0, 0.4985], ["Ir", "2b", 0.5, 0, 0.8321], ["Ir", "4d", 0, 0.2487, 0.2513], ["Ir", "4e", 0.5, 0.2467, 0.5783]], "relaxed_in": "r²SCAN", "starting_structure": "a calculated one from the Open Quantum Materials Database"}, "values": {"plasma_frequency_eV": 5.06, "rms_fermi_velocity_1e5_m_per_s": 4.18, "resistivity_times_mean_free_path_1e-16_ohm_m2": 8.89, "lowest_plasma_frequency_eV": 4.85, "highest_plasma_frequency_eV": 5.24, "resistivity_times_mean_free_path_along_best_axis_1e-16_ohm_m2": 7.57, "resistivity_times_mean_free_path_along_worst_axis_1e-16_ohm_m2": 10.5, "spin_polarisation_of_current_percent": 53}, "ground_state": {"method": "r²SCAN", "program": "dft", "energy_above_hull_meV_per_atom": 56, "magnetic_order": "ferrimagnetic"}, "notes_on_the_results": {"notes": ["The plasma frequency is 5.24 eV along a, 5.09 along b and 4.85 along c, with a root mean square of 5.06.", "The resistivity times λ is 7.57 × 10⁻¹⁶ Ω m² along a, 9.06 along b and 10.5 along c, with a harmonic mean of 8.89.", "The mean plasma frequency is 4.43 eV for the majority spin and 2.46 eV for the minority spin, which add in squares. In these sums the two spins have 0.47 and 0.28 states per eV and atom, with root-mean-square velocities of 4.62 and 3.33 × 10⁵ m/s. With one relaxation time, the current's spin polarisation is 53%, in favour of the majority spin."]}, "run_times": {"this_property": ["r²SCAN single point with band energies, 6 runs (8 atoms, 864 k-points, spin-polarised): from 30 s (bands at 135 k-points) to 53 s (bands at 320 k-points) on 16 vCPUs (AMD EPYC), summing to 4.2 min.", "BoltzTraP2, band interpolation and Boltzmann transport, 3 runs (8 atoms): from 9 s (17 bands, 135 irreducible k-points) to 15 s (16 bands, 812 irreducible k-points) on 4 vCPUs (AMD EPYC), summing to 34 s.", "Together these used 70 vCPU-minutes."]}}